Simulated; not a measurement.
{"formula": "Cu2SnSiTe4", "space_group": "Fmm2", "property": "relaxed structure and formation energy", "method": {"name": "r²SCAN+rVV10", "program": "dft"}, "notes": ["A learned potential took the relaxation's first steps, and DFT finished it. No distortion of lower symmetry was looked for, except any that an order of spins or orbitals brings, so the crystal may be unstable against one.", "The values with spin–orbit coupling rest on a further run, with no atom moved. All the others leave it out.", "The hull is built from a list of measured and predicted phases of these elements, in the same method. Most of those were relaxed by a learned potential and then loosely by DFT, which in a few left the potential's cell as it was.", "In our tests the cohesive energies of 22 transition metals missed by 0.4 eV per atom on average, and a compound carries its elements' errors in proportion.", "A label such as Te1 counts that element's sites, in the structure's order.", "The formation energy is relative to fcc Cu, grey Sn, diamond Si and trigonal Te.", "Our list of phases has no other structure of this formula, so none was compared.", "r²SCAN+rVV10 puts Cu's and Ag's filled d levels too high, so such a compound's gap is typically 0.6 to 1.1 eV too narrow, and can close."], "caution": "Some of these results are doubtful; see the notes after them.", "values": {"formation_energy_eV_per_atom": -0.044, "energy_above_hull_meV_per_atom": 114, "cohesive_energy_eV_per_atom": 3.36, "band_gap_eV": 0.0, "states_at_fermi_level_per_eV_per_atom": 0.015, "unenhanced_sommerfeld_coefficient_mJ_per_K2_per_mol_of_atoms": 0.04, "density_g_per_cm3": 5.74, "volume_Å3_per_atom": 28.36, "magnetic_order": "none", "formation_energy_with_spin_orbit_eV_per_atom": -0.034, "band_gap_with_spin_orbit_eV": 0.0, "states_at_fermi_level_with_spin_orbit_per_eV_per_atom": 0.01, "dimensions_of_bonding": 3, "is_polar": true, "nearest_neighbours_Å": {"Si–Te": 2.5, "Cu–Te": 2.56, "Sn–Te": 2.98}, "neighbours": {"Cu": "4 Te (2 at 2.56 and 2 at 2.69 Å) [CuTe₄, with angles of 98, 108, 115 and 132°]", "Sn": "4 Te (2 at 2.98 and 2 at 3.01 Å) [SnTe₄, with angles of 97, 102 and 142°]", "Si": "4 Te (2 at 2.50 and 2 at 2.55 Å) [SiTe₄ tetrahedron, angles 102 to 114°]", "Te1": "1 Si at 2.50 Å, 2 Cu at 2.56 Å and 1 Sn at 2.98 Å", "Te2": "1 Si at 2.55 Å, 2 Cu at 2.69 Å and 1 Sn at 3.01 Å"}, "lowest_mixture_of_other_formulas": [{"formula": "Cu3SiTe4", "space_group": "I-42m", "share_of_atoms": 0.571, "formation_energy_eV_per_atom": -0.115, "structure_is_from": "Alexandria"}, {"formula": "SnSiTe3", "space_group": "P-31m", "share_of_atoms": 0.223, "formation_energy_eV_per_atom": -0.191, "structure_is_from": "OQMD"}, {"formula": "SnTe", "space_group": "Fm-3m", "share_of_atoms": 0.161, "formation_energy_eV_per_atom": -0.283, "structure_is_from": "the Materials Project"}, {"formula": "Cu4Si", "space_group": "P2_13", "share_of_atoms": 0.045, "formation_energy_eV_per_atom": -0.088, "structure_is_from": "our own calculations"}], "energy_above_that_mixture_meV_per_atom": 114}, "structure": {"cell": {"a": 8.492, "b": 9.837, "c": 10.864}, "sites": [["Cu", "8b", 0.25, 0.25, 0], ["Sn", "4a", 0, 0, 0.2173], ["Si", "4a", 0, 0, 0.7524], ["Te", "8c", 0, 0.2135, 0.6274], ["Te", "8d", 0.2336, 0, 0.8999]], "relaxed_in": "r²SCAN+rVV10", "before_relaxation": {"source": "a calculated one from the Alexandria database", "space_group": "Fmm2", "cell": {"a": 8.734, "b": 9.801, "c": 11.179}, "sites": [["Cu", "8b", 0.25, 0.25, 0], ["Sn", "4a", 0, 0, 0.2244], ["Si", "4a", 0, 0, 0.7508], ["Te", "8c", 0, 0.212, 0.6203], ["Te", "8d", 0.2277, 0, 0.8981]]}}, "notes_on_the_results": {"notes": ["The states at the Fermi level are averaged over about 0.1 eV. The mesh of k-points doesn't resolve so few, so they and the Sommerfeld coefficient are only rough.", "Through its 4 Te, Cu shares corners with 4 Cu (Cu–Te–Cu 112 to 132°), 4 Sn and 4 Si. Through its 4 Te, Sn shares corners with 8 Cu and 4 Si. Through its 4 Te, Si shares corners with 8 Cu and 4 Sn.", "No lower state came from starting with parallel spins.", "It has no gap, as the valence and conduction bands overlap, by at least 0.05 eV.", "With spin–orbit coupling it has no gap, as the valence and conduction bands overlap by at least 0.07 eV. Without it there is none, as they overlap by at least 0.05 eV. The two overlaps come from different k-points, so a change in them needn't all be the coupling's."], "on_the_method": {"known_error": "On compounds with a large volume per atom in our tests, it missed measured formation enthalpies by 0.06 eV per atom and volumes by 1.7% on average. Its competing phases and elements may have used any of our builds. Put on one zero, their energies agreed within 0.13 meV per atom in nine of ten, but about one magnetic run in fifty ended in another state."}}, "run_times": {"relaxation_and_ground_state": ["The learned potential PET-MAD, first guess at the structure, which DFT may not use (8 atoms): 14 s on 4 vCPUs (AMD EPYC).", "r²SCAN+rVV10 single point, 2 runs (8 atoms): 28 s (192 k-points, light settings) and 30 s (4×4×4 k-mesh, spin-polarised) on 4 vCPUs.", "r²SCAN+rVV10 single point, 3 runs (8 atoms): from 12 s to 29 s (both of those: 192 k-points, spin-polarised, light settings) on 16 vCPUs (Intel Xeon), summing to 63 s.", "r²SCAN+rVV10 relaxation (8 atoms, 192 k-points, 6 steps): 20 s on 16 vCPUs (Intel Xeon).", "r²SCAN+rVV10 single point with band energies, 2 runs (8 atoms, 6×6×6 k-mesh): 18 s (bands at 171 k-points) and 54 s (bands at 551 k-points) on 16 vCPUs (Intel Xeon).", "r²SCAN+rVV10 single point with band energies (8 atoms, 6×6×6 k-mesh, bands at 21 k-points): 48 s on 4 vCPUs (Intel Xeon).", "r²SCAN+rVV10 single point with density of states (8 atoms, 105 k-points, 840-point k-mesh for the density of states): 15 s on 16 vCPUs (Intel Xeon).", "r²SCAN+rVV10+SOC single point with density of states (8 atoms, 105 k-points, 840-point k-mesh for the density of states): 50 s on 16 vCPUs (Intel Xeon).", "r²SCAN+rVV10+SOC single point with band energies (8 atoms, 105 k-points, bands at 12 k-points): 19 s on 16 vCPUs (Intel Xeon).", "Together these used 72 vCPU-minutes."]}}